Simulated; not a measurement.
{"material": "amorphous Al₈₈Zr₁₂ oxide", "family": "optical oxide films and glasses", "design": {"base": "Al", "second": "Zr", "second_percent": 12, "third": null, "third_percent": 0, "fourth": null, "fourth_percent": 0}, "nominal_atomic_percent": {"Al": 34.38, "O": 60.94, "Zr": 4.69}, "method": "One cell of this glass, which learned potentials quenched from the melt and DFT then relaxed. One cell's values scatter about the glass's. Springs kept the hot anions from pairing. So fast a quench leaves more disorder than a real glass has, and the composition may really crystallise or unmix. VASP then calculated the cells in r²SCAN+rVV10 at one k-point, without spin. A cell counts as relaxed if no force is over 0.15 eV/Å. A learned potential proposes how the ions follow a strain or a field, and directions in which it slides are pinned. That can leave one cell's modulus a fifth too high. The moduli are Voigt's averages, an upper bound. Neighbours are counted within 1.32 times the cation's usual distance to its three nearest anions, and their means are over the cations. The mean bond length averages each kind of bond's median. The formation energy is from the elements' crystals and molecules, whose runs had their own cutoff and k-meshes, with no correction. The electrons' responses are plain r²SCAN's. The spectrum is of independent electrons on a finer mesh, with the empty bands raised by HSE06's shift. Tauc's line is fitted where α is 30,000 to 200,000 per cm, and no gap is given where it ends well below the cells' lowest transitions. The index is at 633 nm, from ε∞ in a finite field, with that spectrum's dispersion.", "check_against_measurements": {"summary": "Against measurements on dense films and bulk glasses of oxides and oxynitrides, this method's mean error, and its root-mean-square error in a change, were: density 1% low and 5% (45 cases); Young's modulus 18% low and 21% (29 cases); index 1% high and 3% (34 cases); dielectric constant κ 3% low and 37% (76 cases); Tauc gap 13% low and 23% (31 cases, and 1 with no value). Over amorphous materials of all sorts, they were 1% high and 2% for 50 bond lengths, and 1% high and 13% for 53 coordination numbers. No formation energy or thermal conductivity was compared.", "properties": {"density": {"bar": "met", "least_change_taken_as_resolved": "12%"}, "Young's modulus": {"bar": "missed, with an error in a change of 21% (23% among films), against a bar of 11% and 64% for predicting no change", "least_change_taken_as_resolved": "26%"}, "refractive index": {"bar": "missed, with an error in a change of 4.1% among films, against a bar of 3.5% and 19% for predicting no change", "least_change_taken_as_resolved": "7%"}, "dielectric constant κ": {"bar": "missed, with an error in a change of 37% (45% among films), against a bar of 15% and 90% for predicting no change", "least_change_taken_as_resolved": "57%"}, "Tauc gap": {"bar": "missed, with an error in a change of 23%, against a bar of 9% and 39% for predicting no change", "least_change_taken_as_resolved": "26%"}, "mean bond length": {"bar": "missed, with an error in a change of 2.7% among films, against a bar of 2% and 22% for predicting no change", "least_change_taken_as_resolved": "4%"}, "mean coordination number": {"bar": "missed, with an error in a change of 13% (15% among films), against a bar of 10% and 69% for predicting no change", "least_change_taken_as_resolved": "17%"}}}, "atoms_in_the_cell": {"Al": 34, "O": 61, "Zr": 5}, "density_g_per_cm3": 3.425, "youngs_modulus_gpa": 140.706, "mean_coordination": 4.667, "mean_bond_length_angstrom": 1.86, "formation_energy_ev_per_atom": -3.292, "bulk_modulus_gpa": 99.284, "shear_modulus_gpa": 55.668, "failures": [], "structure_from_the_learned_potential": {"cubic_cell_side_angstrom": 10.435, "positions_angstrom": {"Al": [[5.024, 9.96, 7.756], [8.257, 2.636, 5.612], [3.815, 3.276, 9.312], [1.178, 1.164, 0.97], [5.649, 1.1, 0.204], [5.895, 2.372, 3.21], [8.729, 7.319, 6.274], [1.574, 8.989, 3.928], [2.943, 0.346, 9.117], [2.838, 6.089, 4.074], [5.31, 2.57, 6.521], [0.516, 6.747, 2.499], [9.203, 8.657, 0.724], [3.511, 3.333, 1.692], [9.51, 4.605, 7.761], [9.707, 5.324, 4.779], [3.313, 6.177, 0.621], [7.968, 7.008, 2.908], [6.813, 5.352, 5.356], [7.925, 5.957, 10.09], [6.838, 10.037, 2.323], [4.016, 5.201, 6.791], [4.491, 8.868, 4.551], [3.085, 7.738, 8.35], [3.228, 1.295, 4.387], [7.08, 3.044, 8.873], [0.095, 7.225, 8.795], [1.85, 8.531, 0.632], [6.027, 7.159, 7.866], [7.605, 4.071, 1.489], [0.674, 2.027, 8.756], [9.618, 0.397, 3.665], [5.237, 5.639, 2.786], [8.634, 1.484, 0.673]], "O": [[6.644, 1.422, 1.947], [0.721, 0.651, 7.696], [9.374, 2.029, 4.327], [3.004, 9.911, 4.501], [8.488, 1.017, 6.41], [1.834, 2.685, 1.672], [9.821, 8.197, 7.507], [5.416, 3.127, 8.308], [2.406, 2.049, 9.137], [8.514, 10.213, 1.096], [9.543, 7.72, 2.18], [6.938, 8.237, 2.168], [5.273, 9.016, 6.129], [7.28, 1.6, 9.882], [1.768, 6.69, 1.277], [3.377, 7.794, 10.137], [4.913, 6.551, 1.33], [3.343, 4.518, 0.137], [2.797, 5.112, 5.52], [0.197, 9.793, 4.754], [4.509, 2.457, 0.451], [3.689, 2.119, 5.918], [6.519, 6.181, 3.844], [2.092, 10.31, 0.133], [9.737, 5.81, 6.525], [8.909, 2.932, 1.762], [8.081, 8.961, 6.089], [8.871, 6.889, 4.502], [6.082, 3.991, 2.456], [5.837, 0.894, 6.937], [5.567, 10.021, 3.756], [4.14, 2.175, 3.138], [3.161, 4.072, 7.777], [6.302, 6.276, 9.352], [4.122, 7.246, 4.038], [3.529, 4.922, 2.84], [5.89, 8.71, 8.662], [7.899, 5.791, 1.523], [1.664, 6.824, 8.274], [3.204, 9.462, 7.919], [10.271, 1.634, 10.234], [8.032, 7.782, 10.213], [4.326, 6.764, 7.481], [10.359, 5.147, 3.003], [1.68, 2.08, 4.455], [6.523, 2.211, 4.932], [8.185, 4.313, 4.952], [4.663, 0.584, 9.19], [0.416, 4.019, 5.067], [7.133, 6.533, 6.658], [5.43, 4.433, 6.005], [0.408, 3.435, 7.765], [9.456, 5.778, 9.119], [8.133, 3.456, 7.46], [0.253, 8.357, 10.187], [1.41, 7.159, 4.046], [8.025, 10.225, 3.688], [5.63, 9.889, 0.876], [0.158, 0.965, 2.365], [1.53, 9.068, 2.243], [7.57, 4.152, 10.137]], "Zr": [[9.872, 10.039, 6.653], [6.832, 10.328, 5.427], [0.272, 3.043, 3.145], [5.99, 8.008, 0.286], [1.902, 3.34, 6.192]]}}, "structure_relaxed_by_dft": {"cubic_cell_side_angstrom": 10.444, "positions_angstrom": {"Al": [[5.04, 9.974, 7.765], [8.266, 2.639, 5.599], [3.821, 3.286, 9.32], [1.183, 1.159, 0.98], [5.659, 1.106, 0.203], [5.897, 2.373, 3.208], [8.731, 7.329, 6.276], [1.566, 9.005, 3.938], [2.953, 0.345, 9.133], [2.838, 6.093, 4.077], [5.315, 2.573, 6.531], [0.517, 6.762, 2.513], [9.22, 8.663, 0.732], [3.517, 3.334, 1.692], [9.525, 4.606, 7.764], [9.715, 5.327, 4.785], [3.314, 6.183, 0.623], [7.973, 7.008, 2.912], [6.813, 5.355, 5.363], [7.939, 5.961, 10.099], [6.843, 10.046, 2.326], [4.011, 5.206, 6.795], [4.491, 8.88, 4.549], [3.091, 7.748, 8.355], [3.233, 1.295, 4.391], [7.089, 3.051, 8.877], [0.094, 7.231, 8.798], [1.852, 8.538, 0.638], [6.035, 7.157, 7.882], [7.609, 4.071, 1.484], [0.682, 2.027, 8.771], [9.625, 0.398, 3.669], [5.24, 5.641, 2.787], [8.649, 1.482, 0.675]], "O": [[6.649, 1.42, 1.946], [0.722, 0.649, 7.713], [9.38, 2.032, 4.317], [3.003, 9.92, 4.498], [8.493, 1.021, 6.397], [1.838, 2.686, 1.673], [9.804, 8.2, 7.524], [5.421, 3.131, 8.319], [2.415, 2.049, 9.155], [8.527, 10.219, 1.094], [9.547, 7.72, 2.182], [6.948, 8.244, 2.175], [5.271, 9.047, 6.126], [7.294, 1.605, 9.886], [1.779, 6.7, 1.297], [3.365, 7.798, 10.146], [4.914, 6.556, 1.331], [3.347, 4.525, 0.136], [2.796, 5.113, 5.519], [0.191, 9.807, 4.762], [4.519, 2.463, 0.45], [3.698, 2.117, 5.921], [6.519, 6.182, 3.847], [2.098, 10.314, 0.142], [9.741, 5.817, 6.53], [8.916, 2.937, 1.752], [8.085, 8.972, 6.083], [8.871, 6.891, 4.504], [6.085, 3.995, 2.455], [5.854, 0.904, 6.951], [5.569, 10.028, 3.748], [4.141, 2.178, 3.138], [3.163, 4.071, 7.781], [6.31, 6.283, 9.373], [4.121, 7.254, 4.048], [3.536, 4.923, 2.845], [5.905, 8.716, 8.665], [7.905, 5.793, 1.523], [1.662, 6.845, 8.251], [3.218, 9.47, 7.933], [10.288, 1.631, 10.252], [8.05, 7.785, 10.229], [4.333, 6.766, 7.493], [10.383, 5.157, 3.015], [1.684, 2.083, 4.461], [6.526, 2.216, 4.926], [8.187, 4.32, 4.953], [4.673, 0.581, 9.202], [0.399, 4.007, 5.083], [7.136, 6.536, 6.666], [5.431, 4.436, 6.013], [0.41, 3.435, 7.778], [9.469, 5.781, 9.124], [8.141, 3.461, 7.462], [0.257, 8.353, 10.201], [1.41, 7.174, 4.06], [8.031, 10.241, 3.689], [5.648, 9.9, 0.869], [0.158, 0.968, 2.371], [1.513, 9.075, 2.25], [7.577, 4.159, 10.141]], "Zr": [[9.87, 10.049, 6.67], [6.834, 10.341, 5.426], [0.276, 3.05, 3.145], [6.009, 8.014, 0.295], [1.902, 3.337, 6.192]]}}, "run_times": ["melt and quench on the learned potential PET-MAD-S 1.6 (with VASP's single points, to correct its pressure), 6 runs (97 to 100 atoms): 5,887 to 7,781 s each on 4 vCPUs (AMD EPYC).", "r²SCAN+rVV10 relaxation in VASP, 6 runs (97 to 100 atoms): 169 to 332 s each on 16 vCPUs (AMD EPYC, Intel Xeon).", "r²SCAN response to a field in VASP, 4 runs (97 to 100 atoms): 637 to 1,024 s each on 16 vCPUs (AMD EPYC, Intel Xeon).", "r²SCAN+rVV10 force constants in VASP, 4 runs (97 to 100 atoms): 427 to 830 s each on 16 vCPUs (AMD EPYC).", "r²SCAN+rVV10 elastic constants in VASP, 6 runs (97 to 100 atoms): 725 to 1,047 s each on 16 vCPUs (AMD EPYC, Intel Xeon).", "HSE06 levels in VASP, 4 runs (97 to 100 atoms): 125 to 184 s each on 16 vCPUs (AMD EPYC, Intel Xeon).", "r²SCAN optical spectrum in VASP, 4 runs (97 to 100 atoms): 295 to 479 s each on 16 vCPUs (AMD EPYC, Intel Xeon)."]}